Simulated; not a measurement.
{"formula": "BaTe", "space_group": "Fm-3m", "property": "relaxed structure and ground state", "method": {"name": "B3LYP", "program": "dft", "in_general": "The crystal is relaxed with density functional theory in a plane-wave PAW code, using B3LYP, a hybrid functional that was fitted to molecules, with a fifth of exact exchange, with spin. DFT starts from a learned potential's guess (PET-MAD or PET-OMat) where that lies near the starting structure, and from the starting structure too where the guess goes far. A few collinear magnetic orders are tried wherever a moment survives, and the relaxation keeps the starting symmetry unless such an order lowers it. All this is at 0 K, for perfectly ordered crystals, without zero-point energy, spin–orbit coupling, a Hubbard U or long-range dispersion forces. Here r²SCAN relaxes each crystal first and searches its magnetic orders. B3LYP then relaxes it again on a coarser k-mesh, and its energy is corrected to the usual mesh by the change that r²SCAN shows between the two. In HSE06, where we tested it, that leaves an error of about 2 meV per atom in an insulator, and up to 20 in a metal. Where both functionals give a crystal no moments and a gap of over 0.15 eV, and r²SCAN shows that the coarser mesh displaces its structure, that is corrected in the same way.", "caveats": ["Spin–orbit coupling, which is left out, may narrow this gap. In our tests on 257 tellurides, pooled over methods from PBE and r²SCAN to hybrids and G₀W₀, it took 0.2 eV off the gap in the median, and up to 0.6."]}, "values": {"volume_Å3_per_atom": 45.84, "density_g_per_cm3": 4.8, "formation_energy_eV_per_atom": -2.147, "band_gap_eV": 2.91, "least_direct_gap_eV": 3.3, "magnetic_order": "none"}, "structure": {"cell": {"a": 7.158}, "sites": [["Ba", "4a", 0, 0, 0], ["Te", "4b", 0.5, 0.5, 0.5]], "relaxed_in": "B3LYP", "starting_structure": "a measured one from the Crystallography Open Database", "before_relaxation": {"space_group": "Fm-3m", "cell": {"a": 6.986}, "sites": [["Ba", "4a", 0, 0, 0], ["Te", "4b", 0.5, 0.5, 0.5]]}}, "measured": ["Measured at an unlisted temperature: a = 6.986 Å (Wyckoff, Crystal Structures, volume 1, 1963; COD 9008602). The relaxed volume is 7.6% larger."], "notes_on_the_results": {"notes": ["Relaxed BaTe: space group Fm-3m, 2 atoms in the primitive cell, 45.84 Å³ per atom, 4.80 g/cm³", "Neighbours: Ba has 6 Te at 3.58 Å [BaTe₆ octahedron]. Te has 6 Ba at 3.58 Å.", "Formation energy: −2.147 eV per atom, from bcc Ba (space group Im-3m) and trigonal Te (space group P3_121).", "Magnetism: no moments.", "r²SCAN had relaxed the crystal to 44.04 Å³ per atom.", "Band gap (B3LYP): 2.91 eV, indirect, from Γ to X. The least direct gap is 3.30 eV, at X. Spin–orbit coupling, which is left out, may narrow this gap. In our tests on 257 tellurides, pooled over methods from PBE and r²SCAN to hybrids and G₀W₀, it took 0.2 eV off the gap in the median, and up to 0.6. On this structure r²SCAN's gap is 2.07 eV, and its least direct gap is 2.43 eV."]}, "run_times": {"this_calculation": ["r²SCAN single point, 3 runs (2 atoms): from 1 s (432 k-points) to 2 s (5×5×5 k-mesh, spin-polarised) on 4 vCPUs (AMD EPYC), summing to 4 s.", "r²SCAN relaxation, 2 runs (2 atoms): 2 s (5×5×5 k-mesh, 4 steps) and 3 s (432 k-points, 3 steps) on 4 vCPUs (AMD EPYC).", "B3LYP relaxation (2 atoms, 4×4×4 k-mesh, 3 steps): 14 s on 16 vCPUs (Intel Xeon).", "r²SCAN single point with band energies, 2 runs (2 atoms, 5×5×5 k-mesh): 1 s (bands at 29 k-points) and 1 s (bands at 5 k-points) on 4 vCPUs (AMD EPYC).", "B3LYP single point with band energies (2 atoms, 5×5×5 k-mesh, bands at 1 k-point): 13 s on 16 vCPUs (Intel Xeon).", "Together these used 7.9 vCPU-minutes."]}}